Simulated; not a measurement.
{"formula": "LiTl2CuS2", "space_group": "Ibam", "property": "effective masses", "method": {"name": "r²SCAN+rVV10 without spin–orbit coupling or phonons, as the bare bands' conductivity masses, averaged over each edge's carriers at 300 K", "program": "The DFT code and BoltzTraP2 26.3.1", "known_error": "In our tests against HSE06 with spin–orbit coupling, r²SCAN's mean masses were 8% off for the electrons of 12 semiconductors and 13% off for the holes of nine, which were mostly too light."}, "notes": ["The layers lie in the ac plane.", "A carrier's mass is the harmonic mean over directions.", "The distance to the next band is the least at one k-point, among the states within 0.1 eV of the edge.", "Spin–orbit coupling on its heavy atoms can change the masses markedly.", "Coordinates of k are in the reciprocal axes of the conventional cell.", "The remaining notes are on the crystal's structure and ground state.", "r²SCAN+rVV10 puts Cu's and Ag's filled d levels too high, so such a compound's gap is typically 0.6 to 1.1 eV too narrow, and can close.", "With spin–orbit coupling a gap in r²SCAN+rVV10 is usually too narrow, so it needn't be nearer the real one than the gap without."], "values": {"electron_mass_mₑ": 0.32, "electron_masses_by_direction_mₑ": {"along a": 0.19, "along b": 0.38, "along c": 0.66}, "electron_mass_within_layers_mₑ": 0.3, "electron_density_of_states_mass_mₑ": 0.64, "effective_density_of_conduction_states_at_300_K_per_cm3": 1.3e+19, "conduction_bottom_at": "near k = (0.24, 0, 0)", "distance_to_the_next_conduction_band_eV": 0.67, "hole_mass_mₑ": 0.67, "hole_masses_by_direction_mₑ": {"along c": 0.36, "along b": 0.99, "along a": 1.4}, "hole_mass_within_layers_mₑ": 0.58, "hole_density_of_states_mass_mₑ": 1.2, "effective_density_of_valence_states_at_300_K_per_cm3": 3.4e+19, "valence_top_at": "near k = (0, 1, 0.29)", "distance_to_the_next_valence_band_eV": 0.23}, "structure": {"cell": {"a": 5.528, "b": 16.52, "c": 5.466}, "sites": [["Li", "4a", 0, 0, 0.25], ["Tl", "8j", 0.2461, 0.3291, 0], ["Cu", "4b", 0.5, 0, 0.25], ["S", "8j", 0.2474, 0.5849, 0]], "relaxed_in": "r²SCAN+rVV10", "starting_structure": "a calculated one from the Alexandria database"}, "ground_state": {"method": "r²SCAN+rVV10", "program": "dft", "energy_above_hull_meV_per_atom": 21, "magnetic_order": "none"}, "run_times": {"this_property": ["r²SCAN+rVV10 single point with band energies, 6 runs (12 atoms, 120 k-points): from 12 s (bands at 48 k-points) to 33 s (bands at 278 k-points) on 16 vCPUs (Intel Xeon), summing to 1.8 min.", "BoltzTraP2, band interpolation and Boltzmann transport (12 atoms, 6 bands, 788 irreducible k-points): 30 s on 4 vCPUs (AMD EPYC).", "Together these used 31 vCPU-minutes."]}}